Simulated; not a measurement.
{"formula": "PbS2", "space_group": "Pa-3", "property": "phonon spectrum", "method": {"name": "harmonic phonons by finite displacements in r²SCAN+rVV10", "program": "Our DFT code for the forces and phonopy 4.13 for the interpolation, with our own scripts for the force constants and sums", "known_error": "In our tests of r²SCAN, 11 of 136 crystals with a measured structure had an imaginary mode, and in 7 crystals whose lowest mode was at 20i to 73i cm⁻¹, VASP's lay within 9 cm⁻¹ of it."}, "notes": ["The force constants are from frozen waves at 4 distinct wavevectors, on a superlattice that is at least 13 Å across.", "The LO–TO splitting is from Born charges and ε∞ found by perturbation theory in our DFT code with r²SCAN.", "The zone's boundary is listed only where a wave doubles the cell.", "The dispersion's lines are in the reciprocal axes of the conventional cell, and run from Γ up to the wave that doubles the primitive cell. A point with * is interpolated, which is least sure for the lowest branches, and can make a real mode imaginary. At ζ = 0 the longitudinal modes have their shift for that direction.", "A negative frequency is an imaginary one.", "The vibrations are calculated without spin–orbit coupling, which can shift them with such heavy atoms.", "The remaining notes are on the crystal's structure and ground state.", "Without spin–orbit coupling, the gap in r²SCAN+rVV10 of a compound of Pb, Bi or Po can be far wider than the real one, as it is in PbTe and Bi₂Te₃.", "With spin–orbit coupling a gap in r²SCAN+rVV10 is usually too narrow, so it needn't be nearer the real one than the gap without."], "caution": "Some of these results are doubtful; see the notes after them.", "values": {"has_imaginary_modes": true, "most_imaginary_frequency_cm-1": -17, "most_imaginary_at": "Γ", "highest_frequency_cm-1": 489, "optical_frequencies_at_gamma_cm-1": [-17, -17, -17, -15, -15, 32, 32, 32, 45, 66, 66, 66, 85, 85, 99, 99, 99, 110, 120, 120, 120, 193, 193, 193, 193, 193, 208, 208, 208, 479, 479, 479, 489], "frequencies_at_zone_boundary_cm-1": {"X": [-8, -8, 18, 18, 36, 36, 36, 36, 56, 56, 61, 61, 80, 80, 80, 80, 104, 104, 107, 107, 154, 154, 163, 163, 174, 174, 189, 189, 199, 199, 203, 203, 477, 477, 483, 483], "R": [-5, -5, -5, -5, 35, 35, 35, 35, 96, 96, 96, 96, 101, 101, 101, 101, 138, 138, 138, 138, 160, 160, 160, 160, 176, 176, 176, 176, 189, 189, 189, 189, 478, 478, 478, 478], "M": [24, 24, 24, 24, 36, 36, 36, 36, 78, 78, 78, 78, 89, 89, 89, 89, 139, 139, 139, 139, 149, 149, 149, 149, 179, 179, 179, 179, 196, 196, 196, 196, 479, 479, 479, 479]}, "dispersion_cm-1": {"(ζ, 0, 0)": {"ζ = 0": [-17, -17, -15, -15, -10, 0, 0, 0, 32, 32, 33, 45, 66, 66, 68, 85, 85, 99, 99, 99, 110, 120, 120, 189, 193, 193, 193, 193, 193, 208, 208, 208, 479, 479, 479, 489], "ζ = 1/4*": [-13, -9, 11, 14, 20, 33, 34, 38, 40, 44, 51, 51, 69, 70, 82, 86, 101, 101, 106, 110, 117, 120, 130, 184, 188, 190, 193, 193, 195, 202, 205, 207, 478, 478, 480, 487], "ζ = 1/2": [-8, -8, 18, 18, 36, 36, 36, 36, 56, 56, 61, 61, 80, 80, 80, 80, 104, 104, 107, 107, 154, 154, 163, 163, 174, 174, 189, 189, 199, 199, 203, 203, 477, 477, 483, 483]}, "(ζ, ζ, 0)": {"ζ = 0": [-17, -17, -15, -15, -10, 0, 0, 0, 32, 32, 33, 45, 66, 66, 68, 85, 85, 99, 99, 99, 110, 120, 120, 189, 193, 193, 193, 193, 193, 208, 208, 208, 479, 479, 479, 489], "ζ = 1/4*": [16, 17, 23, 27, 31, 33, 37, 44, 53, 57, 58, 60, 74, 82, 83, 100, 107, 107, 115, 118, 122, 131, 135, 178, 179, 183, 192, 192, 198, 201, 201, 207, 478, 479, 479, 485], "ζ = 1/2": [24, 24, 24, 24, 36, 36, 36, 36, 78, 78, 78, 78, 89, 89, 89, 89, 139, 139, 139, 139, 149, 149, 149, 149, 179, 179, 179, 179, 196, 196, 196, 196, 479, 479, 479, 479]}, "(ζ, ζ, ζ)": {"ζ = 0": [-17, -17, -15, -15, -10, 0, 0, 0, 32, 32, 33, 45, 66, 66, 68, 85, 85, 99, 99, 99, 110, 120, 120, 189, 193, 193, 193, 193, 193, 208, 208, 208, 479, 479, 479, 489], "ζ = 1/4*": [15, 15, 31, 31, 34, 37, 42, 42, 64, 68, 68, 68, 84, 84, 87, 103, 115, 115, 122, 127, 127, 142, 142, 171, 178, 178, 189, 189, 197, 198, 198, 206, 478, 478, 478, 483], "ζ = 1/2": [-5, -5, -5, -5, 35, 35, 35, 35, 96, 96, 96, 96, 101, 101, 101, 101, 138, 138, 138, 138, 160, 160, 160, 160, 176, 176, 176, 176, 189, 189, 189, 189, 478, 478, 478, 478]}}, "density_of_states": {"bin_width_cm-1": 25, "percent_of_modes": [7, 16, 8, 12, 9, 8, 8, 16, 5, 0, 0, 0, 0, 0, 0, 0, 0, 0, 0, 11], "percent_imaginary": 0.3}, "mean_frequency_cm-1": null, "zero_point_energy_meV_per_atom": null, "vibrational_entropy_J_per_K_mol_atoms": null, "isochoric_heat_capacity_J_per_K_mol_atoms": null}, "structure": {"cell": {"a": 6.885}, "sites": [["Pb", "4a", 0, 0, 0], ["S", "8c", 0.4128, 0.4128, 0.4128]], "relaxed_in": "r²SCAN+rVV10", "starting_structure": "a calculated one from the Open Quantum Materials Database"}, "ground_state": {"method": "r²SCAN+rVV10", "program": "our DFT code", "energy_above_hull_meV_per_atom": 73, "magnetic_order": "none"}, "notes_on_the_results": {"notes": ["There are imaginary modes at 3 of the 4 wavevectors that were calculated. The lowest calculated mode is 17i cm⁻¹ at Γ. It has 85% of its kinetic energy on S and 15% on Pb. S moves furthest. So the crystal would probably distort at 0 K, unless zero-point motion prevents it. Heat can make such a structure stable, which harmonic phonons can't show.", "The optical frequencies at Γ are without the shift of the longitudinal modes, which takes none above the highest.", "The sums over the modes don't count as values, since they need every mode to be real. With every imaginary mode, which is 0.3% of all, taken as a real one of the same size, the sums over the zone give a mean frequency of 149 cm⁻¹, a zero-point energy of 27.7 meV per atom, and at 298 K an entropy of 43.5 and a heat capacity of 23.3 J/(K·mol of atoms). The lowest gap in the spectrum runs from 208 to 477 cm⁻¹.", "The remaining notes are on the crystal's structure and ground state.", "Another structure of this formula, one from the Materials Project in space group I4/mcm, lies 46 meV per atom below the crystal."]}, "run_times": {"this_property": ["Our DFT code, r²SCAN+rVV10 single point (12 atoms, 6×6×6 k-mesh): 17 s on 4 vCPUs (AMD EPYC).", "Our DFT code, r²SCAN+rVV10 single point, 16 runs: from 18 s (12 atoms, 6×6×6 k-mesh) to 65 s (24 atoms, 108 k-points) on 16 vCPUs (AMD EPYC), summing to 11 min.", "Our DFT code, r²SCAN DFPT permittivity and Born charges with their ground state (12 atoms, 5×5×5 k-mesh, further k-points of its own for the field's response): 23 s on 16 vCPUs (AMD EPYC).", "phonopy, phonon spectrum and thermal properties from given force constants (12 atoms): 2 s on 4 vCPUs (Intel Xeon).", "phonopy, phonon density of states from given force constants (12 atoms): 1 s on 4 vCPUs (Intel Xeon).", "phonopy, phonon dispersion from given force constants (12 atoms): 1 s on 4 vCPUs (Intel Xeon).", "Together these used 3.0 vCPU-hours."]}}